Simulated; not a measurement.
{"material": "amorphous SiO₂/largely crystalline HfO₂ with an oxide layer of 50% Sr and 50% Ta", "family": "dipole layers between amorphous silica and largely crystalline hafnia", "design": {"dopant": "Ta", "codopant": "Sr", "share": 50}, "added_cations_1e14_per_cm2": {"Sr": 3.63, "Ta": 3.63}, "method": "Learned potentials made this structure. NEP89 quenched the two films, and PET-MAD relaxed them, and then, with every mass set to 25 u, melted the middle of the stack at 5000 K, held it at 3200 K for 4.5 ps, cooled it to 1400 K in 9 ps and then to 100 K, and relaxed it. r²SCAN at 500 eV (PAW, Γ point, dipole correction) then relaxed it for up to 12 steps, towards 0.12 eV/Å. Atoms tagged 0 stayed where the potentials put them, and those tagged 2 moved as one body. The undoped stacks' and crystalline oxides' values were calculated beforehand in the DFT code, with the same PAW files. A threshold shift is the vacuum step of a blank, which is the same stack with a layer of HfO₂, less this stack's.", "check_against_measurements": "This method missed its check: for six elements, differences between mean shifts were 0.32 V off, where 0.25 was allowed and predicting no change gives 0.44. That supports a large change's direction, and not its size. The other quantities are unchecked. Measured with Sr alone, in other stacks: the most negative of five caps of unknown dose (Kirsch et al., Applied Physics Letters, 2008), whose shifts were 0.25 to 0.6 V in size (Sivasubramani et al., VLSI Symposium 2007).", "limits": "There is no silicon channel, gate metal or fixed charge, and the layer was put at the interface by hand. The potentials have no explicit long-range electrostatics. PET-MAD's energies favour large dipoles more than r²SCAN's do, so it probably exaggerates differences between layers. The slab's free faces can set its gap. The melt's height is fixed by an assumed volume for each oxide, which the added thickness mostly repeats.", "note": "This is one small glass. Its step scatters from glass to glass by 0.6 to 1.2 V, depending on the layer, so only the mean of many is a prediction. A state's shares are as the DFT code divides it among the atoms, and another division would give other shares.", "zero_of_the_shifts": "The blank only adds HfO₂ to HfO₂, which should shift nothing, yet its vacuum step lies 0.26 ± 0.05 V from that of the stack with no layer, for an unknown cause. So the zero of these shifts is unsure by about that much, and those from the blank were mostly more negative than the measured ones.", "threshold_shift_of_all_cells_V": {"mean": -0.627, "standard_error": 0.074, "cells": 128, "mean_from_the_stack_with_no_layer": -0.362}, "r2SCAN": {"vacuum_step_hafnia_less_silica_eV": 0.161, "slab_gap_eV": 3.634, "highest_filled_state_shares": {"O": 0.95, "Si": 0.0, "Hf": 0.05, "Ta": 0.0, "Sr": 0.0}, "lowest_empty_state_shares": {"O": 0.61, "Si": 0.15, "Hf": 0.03, "Ta": 0.14, "Sr": 0.07}, "threshold_shift_V": -1.215, "largest_force_left_eV_per_angstrom": 0.094, "dopants": {"Sr": {"effective_coordination_number": 4.67, "oxygen_bond_angstrom": 2.47, "share_of_its_oxygens_on_Si": 0.24, "share_of_its_oxygens_on_Hf": 0.53}, "Ta": {"effective_coordination_number": 5.43, "oxygen_bond_angstrom": 1.965, "share_of_its_oxygens_on_Si": 0.3, "share_of_its_oxygens_on_Hf": 0.5}}, "Si_O_Si_bridges": 44, "oxygens_on_one_Si": 8, "O_O_bonds": 0}, "structure_from_the_learned_potentials": {"cell_angstrom": [10.5, 10.5, 30.0], "elements": "O Si O O O Si Si Si Si O O Si O O Si O O Si O O O Si O O O O O Si Si Si O O O O O Si O Si O Si O O O Si Si O O O Si Si O O Si O Si O O O O O O Si O O Si O O O O O O Si Hf O O Hf O Hf O Hf O O Hf O Hf O O O O O Hf Hf Hf O O Hf O O O Hf O Hf O Hf O O O O Hf Hf Hf Hf O Hf O O O Hf O O O O O Hf O Hf O O O O Hf O O O O Hf O O O O O Hf O O O O O Ta O Ta O Sr Sr Sr O O Ta O O O Ta O O Sr O O", "tags": "0001011010000111101011011110001101000101110000011001111010000110010101112222112111222211111122212211222211112211122221122121221111122111212222111111111111111111111111", "positions_angstrom": [[9.705, 2.914, 5.553], [5.353, 4.503, 6.964], [2.316, 9.972, 6.077], [6.237, 3.567, 10.871], [0.91, 6.389, 7.893], [0.294, 5.118, 15.927], [6.666, 9.731, 11.088], [0.956, 6.766, 6.294], [9.634, 6.524, 12.01], [6.154, 0.969, 8.159], [7.594, 1.298, 5.991], [10.492, 2.656, 8.703], [0.578, 3.699, 7.607], [7.549, 8.692, 10.23], [4.945, 2.611, 11.298], [1.839, 7.391, 10.23], [1.486, 9.846, 10.769], [9.18, 1.547, 6.329], [5.306, 9.954, 10.284], [6.654, 5.392, 6.584], [1.272, 3.183, 11.839], [1.602, 8.35, 11.483], [1.204, 1.643, 9.081], [4.7, 9.599, 14.487], [8.468, 7.183, 12.994], [5.077, 1.73, 12.603], [9.176, 4.985, 15.964], [7.882, 5.614, 7.59], [3.874, 9.891, 6.614], [2.011, 6.292, 9.079], [9.216, 9.913, 12.62], [6.472, 6.188, 10.339], [5.508, 2.968, 6.446], [9.781, 4.894, 12.269], [10.183, 0.298, 5.98], [0.75, 9.684, 6.543], [4.953, 0.424, 5.911], [7.728, 7.157, 9.843], [9.308, 1.839, 7.928], [2.356, 4.379, 11.46], [9.785, 0.356, 10.182], [3.808, 3.741, 11.56], [0.666, 5.363, 5.471], [6.073, 1.426, 6.593], [3.725, 6.947, 6.776], [9.153, 5.271, 6.745], [5.13, 4.514, 8.585], [2.052, 4.905, 9.944], [10.171, 3.429, 11.608], [10.303, 4.247, 6.286], [4.221, 5.457, 6.319], [9.909, 3.409, 10.016], [0.762, 0.1, 9.522], [7.441, 0.663, 11.23], [6.324, 4.663, 9.692], [3.804, 10.355, 8.178], [9.429, 2.102, 12.233], [2.442, 7.147, 5.84], [4.506, 8.368, 6.539], [0.769, 9.697, 8.176], [0.193, 8.203, 6.077], [8.219, 8.799, 13.32], [6.725, 9.102, 12.608], [7.91, 7.113, 8.24], [4.909, 0.551, 9.128], [0.314, 7.597, 12.196], [7.689, 4.542, 8.811], [4.425, 1.839, 9.954], [3.37, 6.848, 8.373], [2.679, 8.523, 12.636], [9.098, 6.604, 10.491], [9.033, 0.651, 11.563], [0.9, 6.594, 24.091], [0.892, 2.592, 22.523], [0.9, 5.117, 22.707], [4.398, 1.34, 24.103], [9.15, 1.361, 20.635], [5.551, 0.814, 17.957], [2.65, 5.443, 24.523], [10.452, 5.002, 19.349], [6.56, 10.053, 16.672], [0.335, 0.644, 18.897], [6.148, 4.003, 22.997], [6.15, 0.191, 24.529], [0.896, 1.336, 24.102], [7.896, 10.37, 22.708], [9.375, 9.503, 17.237], [4.077, 7.142, 19.154], [2.565, 9.013, 20.875], [9.626, 6.618, 20.377], [4.756, 3.763, 16.648], [4.172, 2.327, 20.434], [7.898, 6.592, 24.093], [4.395, 7.84, 22.515], [0.898, 10.372, 22.701], [7.791, 7.661, 20.314], [2.647, 2.633, 24.477], [7.893, 2.593, 22.517], [7.41, 9.145, 18.835], [0.665, 1.97, 20.391], [6.151, 7.883, 24.471], [7.897, 1.341, 24.101], [4.399, 10.368, 22.714], [2.648, 4.001, 23.001], [6.084, 3.584, 20.759], [7.133, 6.924, 15.976], [2.52, 1.349, 20.628], [6.15, 8.87, 20.947], [6.148, 9.255, 22.999], [9.647, 9.257, 22.987], [8.967, 0.016, 19.128], [2.424, 6.836, 17.859], [8.487, 4.294, 18.596], [4.399, 6.588, 24.098], [2.642, 7.886, 24.468], [9.64, 2.637, 24.479], [7.894, 7.843, 22.508], [0.797, 7.913, 20.375], [3.304, 5.3, 16.671], [9.649, 5.448, 24.521], [4.397, 5.116, 22.708], [4.121, 9.907, 18.187], [9.648, 7.888, 24.458], [4.382, 9.166, 20.034], [4.395, 2.589, 22.518], [2.647, 9.254, 22.993], [6.507, 6.217, 20.615], [1.006, 3.355, 19.11], [9.66, 3.82, 20.886], [8.109, 9.105, 14.855], [4.943, 5.401, 19.887], [9.649, 0.193, 24.519], [6.148, 5.441, 24.521], [4.543, 2.671, 18.424], [3.43, 4.222, 20.595], [7.919, 2.917, 20.18], [2.644, 0.191, 24.522], [5.239, 0.643, 20.035], [7.898, 5.12, 22.706], [0.9, 7.842, 22.504], [6.145, 2.634, 24.472], [9.646, 4.005, 23.002], [3.962, 3.924, 14.627], [2.792, 8.133, 16.342], [5.005, 1.792, 16.152], [2.244, 5.368, 12.714], [6.518, 4.324, 15.804], [7.775, 8.626, 16.9], [1.235, 8.338, 18.502], [2.704, 5.369, 14.632], [2.062, 10.306, 14.8], [1.747, 10.252, 17.248], [2.893, 1.851, 13.887], [6.389, 0.693, 14.473], [1.215, 3.916, 15.295], [5.819, 5.002, 18.088], [3.13, 8.781, 14.546], [9.533, 9.14, 20.655], [1.597, 6.156, 19.772], [1.018, 6.333, 15.065], [7.603, 5.338, 17.118], [0.646, 5.594, 17.463], [3.905, 6.785, 14.342], [6.169, 5.992, 14.001], [8.055, 6.935, 18.175], [7.497, 1.52, 18.68]]}, "structure_after_r2SCAN": {"cell_angstrom": [10.5, 10.5, 30.0], "elements": "O Si O O O Si Si Si Si O O Si O O Si O O Si O O O Si O O O O O Si Si Si O O O O O Si O Si O Si O O O Si Si O O O Si Si O O Si O Si O O O O O O Si O O Si O O O O O O Si Hf O O Hf O Hf O Hf O O Hf O Hf O O O O O Hf Hf Hf O O Hf O O O Hf O Hf O Hf O O O O Hf Hf Hf Hf O Hf O O O Hf O O O O O Hf O Hf O O O O Hf O O O O Hf O O O O O Hf O O O O O Ta O Ta O Sr Sr Sr O O Ta O O O Ta O O Sr O O", "tags": "0001011010000111101011011110001101000101110000011001111010000110010101112222112111222211111122212211222211112211122221122121221111122111212222111111111111111111111111", "positions_angstrom": [[9.705, 2.914, 5.553], [5.353, 4.503, 6.964], [2.316, 9.972, 6.077], [6.209, 3.626, 10.867], [0.91, 6.389, 7.893], [-0.046, 5.6, 15.804], [6.632, 9.772, 11.076], [0.956, 6.766, 6.294], [9.599, 6.602, 12.029], [6.154, 0.969, 8.159], [7.594, 1.298, 5.991], [10.492, 2.656, 8.703], [0.578, 3.699, 7.607], [7.498, 8.733, 10.201], [4.929, 2.66, 11.262], [1.8, 7.413, 10.19], [1.466, 9.875, 10.737], [9.18, 1.547, 6.329], [5.256, 9.962, 10.293], [6.654, 5.392, 6.584], [1.216, 3.251, 11.843], [1.578, 8.384, 11.437], [1.204, 1.643, 9.081], [4.418, 10.028, 14.373], [8.446, 7.297, 13.008], [5.149, 1.784, 12.55], [8.839, 5.471, 15.8], [7.882, 5.614, 7.59], [3.874, 9.891, 6.614], [2.011, 6.292, 9.079], [9.174, 10.001, 12.572], [6.44, 6.23, 10.304], [5.508, 2.968, 6.446], [9.731, 4.966, 12.251], [10.183, 0.298, 5.98], [0.75, 9.684, 6.543], [4.953, 0.424, 5.911], [7.703, 7.199, 9.835], [9.308, 1.839, 7.928], [2.32, 4.416, 11.465], [9.758, 0.408, 10.148], [3.754, 3.732, 11.582], [0.666, 5.363, 5.471], [6.073, 1.426, 6.593], [3.725, 6.947, 6.776], [9.153, 5.271, 6.745], [5.13, 4.514, 8.585], [2.07, 4.904, 9.918], [10.127, 3.502, 11.596], [10.303, 4.247, 6.286], [4.221, 5.457, 6.319], [9.914, 3.452, 9.988], [0.737, 0.117, 9.514], [7.401, 0.704, 11.15], [6.322, 4.697, 9.685], [3.804, 10.355, 8.178], [9.341, 2.185, 12.178], [2.442, 7.147, 5.84], [4.506, 8.368, 6.539], [0.769, 9.697, 8.176], [0.193, 8.203, 6.077], [8.197, 8.914, 13.311], [6.678, 9.155, 12.598], [7.91, 7.113, 8.24], [4.909, 0.551, 9.128], [0.272, 7.685, 12.145], [7.689, 4.542, 8.811], [4.432, 1.866, 9.922], [3.37, 6.848, 8.373], [2.683, 8.57, 12.548], [9.051, 6.658, 10.509], [8.986, 0.728, 11.514], [0.617, 7.076, 23.955], [0.608, 3.074, 22.387], [0.616, 5.599, 22.572], [4.114, 1.822, 23.968], [8.908, 1.817, 20.516], [5.289, 1.175, 17.838], [2.366, 5.925, 24.388], [10.119, 5.469, 19.213], [6.317, 10.347, 16.574], [0.09, 1.112, 18.765], [5.864, 4.485, 22.861], [5.866, 0.674, 24.394], [0.613, 1.819, 23.967], [7.612, 10.852, 22.573], [9.154, 9.949, 17.141], [3.804, 7.55, 19.06], [2.276, 9.465, 20.74], [9.345, 7.075, 20.284], [4.489, 4.098, 16.543], [3.907, 2.74, 20.314], [7.615, 7.075, 23.958], [4.111, 8.323, 22.38], [0.614, 10.854, 22.566], [7.518, 8.102, 20.248], [2.363, 3.116, 24.342], [7.61, 3.075, 22.382], [7.198, 9.55, 18.747], [0.409, 2.453, 20.253], [5.867, 8.365, 24.335], [7.614, 1.824, 23.966], [4.116, 10.85, 22.579], [2.364, 4.484, 22.866], [5.8, 4.017, 20.605], [6.746, 7.343, 15.931], [2.243, 1.814, 20.532], [5.864, 9.305, 20.811], [5.864, 9.737, 22.863], [9.364, 9.74, 22.852], [8.733, 0.463, 19.033], [2.158, 7.194, 17.798], [8.18, 4.693, 18.454], [4.115, 7.07, 23.963], [2.358, 8.368, 24.333], [9.357, 3.12, 24.344], [7.61, 8.325, 22.373], [0.523, 8.352, 20.264], [3.004, 5.614, 16.61], [9.366, 5.93, 24.386], [4.114, 5.599, 22.572], [3.842, 10.308, 18.05], [9.365, 8.37, 24.323], [4.087, 9.574, 19.907], [4.111, 3.071, 22.382], [2.363, 9.736, 22.858], [6.248, 6.648, 20.484], [0.713, 3.851, 18.979], [9.356, 4.291, 20.748], [8.05, 9.312, 14.819], [4.677, 5.817, 19.788], [9.366, 0.676, 24.383], [5.865, 5.924, 24.386], [4.248, 3.005, 18.265], [3.158, 4.647, 20.438], [7.642, 3.34, 20.061], [2.36, 0.673, 24.386], [4.954, 1.051, 19.908], [7.614, 5.602, 22.57], [0.617, 8.324, 22.369], [5.862, 3.116, 24.337], [9.363, 4.487, 22.867], [3.566, 4.082, 14.626], [2.597, 8.465, 16.28], [4.879, 2.125, 15.991], [2.177, 5.514, 12.612], [6.215, 4.734, 15.664], [7.576, 8.98, 16.858], [0.981, 8.724, 18.375], [2.393, 5.584, 14.597], [1.74, 10.411, 14.549], [1.3, 10.557, 17.02], [3.126, 1.794, 13.943], [6.401, 0.889, 14.442], [0.855, 4.342, 15.283], [5.524, 5.383, 17.971], [2.951, 8.988, 14.47], [9.286, 9.603, 20.547], [1.298, 6.576, 19.67], [0.739, 6.717, 14.859], [7.278, 5.746, 17.012], [0.302, 6.109, 17.323], [3.661, 6.99, 14.357], [5.934, 6.412, 13.906], [7.858, 7.319, 18.061], [7.222, 1.914, 18.57]]}, "run_times": ["melt and quench of 2 cells with the learned potential PET-MAD, 64 runs (166 atoms): 3,141 to 6,192 s each on 4 vCPUs (AMD EPYC).", "r²SCAN relaxation, 128 runs (166 atoms): 117 to 1,399 s each on 16 vCPUs (AMD EPYC, Intel Xeon).", "HSE06 single point, 4 runs (166 atoms): 472 to 750 s each on 16 vCPUs (AMD EPYC, Intel Xeon)."]}